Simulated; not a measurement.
{"what": "Modifying a surface, as before an etch: added Cl, on bare Au(100)", "coverage": "16 Cl atoms in the cell, which is 11.9 per nm², or 1 for each (1×1) cell of the unreconstructed face", "series": "The coverage changes, through 1, 4, 8, 12, 16 and 24 in the cell.", "method": "Plane-wave PAW DFT in our DFT code, with a smooth cutoff centred on 570 eV, a Γ-centred 3×3 mesh, a dipole correction, and Gaussian smearing of 0.2 eV, extrapolated to zero. Slabs and gases were relaxed in r²SCAN+rVV10. RPBE and rev-vdW-DF2 are single points on the r²SCAN+rVV10 structures and lattice, and of those only rev-vdW-DF2 has dispersion. The cell keeps the untreated lattice, so a modified layer can be strained. Energies have no zero-point, thermal or spin–orbit terms, and none is a barrier. Each slab's energy had a search for lower electronic states, spin-polarised ones included. Each gas is the lowest of a few shapes, in each functional's own lowest spin, which needn't be the measured ground state.", "starting_surface": "Au₈₀, over 134.5 Å². The slab was cut from the bulk crystal, with 5 atomic layers. The lowest 2 are held at the bulk's places. It lacks any reconstruction that needs a larger cell or another number of atoms, which the real clean face can have.", "search": "Basin hopping with short anneals, on the learned potentials PET-MAD-XS and PET-MAD-S (1.6), which have no spin, tried 29,454 structures, with the added atoms on the surface, in its bonds and beneath it. From the lowest, 200 more were tried on another learned potential. The lowest structures on like materials, at a lower coverage (repeated at other sites) and with other added elements were also tried here, first on a learned potential. The surface's own atoms could move, but none was added or lost. A structure didn't count if a molecule had come off, if two like added atoms had bonded, if one lay among the held atoms, or if it stood over 6 Å above the starting top. DFT calculated 20 of them and relaxed 18, with PET-MAD-S choosing the optimiser's steps. DFT ranked them without spin, apart from the few that had a search for lower states. The lowest in this cell needn't be the real surface's form, nor one that it can reach.", "known_errors": "This kind's check against measurements passed for structures, and missed for energies and levels. In r²SCAN+rVV10, 25 bond lengths of adatoms on metals, Si and Ge were off by a mean 1.3% (0.03 Å), and the commonest site was right in all 30 layers, though for I on Ni(100) the lowest structure was a rebuilt one, and not the measured overlayer. It overbound H, O, Cl and I on metals by a mean 12% of the bond to the free atom (0.41 eV in 14 cases, against a mark of 8%), and by 28% in the four with a halogen. On those 14, rev-vdW-DF2 erred by 12% and RPBE by 5%. They take the lowest calculated coverage, which can be below the measured one. In r²SCAN+rVV10, eight changes of a work function, ionisation energy or electron affinity were off by a mean 38% (0.51 eV, against a mark of 25%), and 11 of 12 measured signs were right. The largest error was 87% (2.6 eV), for O on diamond, where the search found a rebuilt layer that the real surface needn't have. Against nine measured enthalpies of reactions among main-group gases, the bare electronic energies were off by a mean 2% (0.16 eV) in r²SCAN+rVV10, 8% in RPBE, 5% in rev-vdW-DF2 and 2% in HSE06. Against four of tungsten's fluorides, which also lack spin–orbit coupling, r²SCAN+rVV10 overbound by a mean 7% (0.9 eV). Removal energies haven't been checked against measurements, and aren't etch rates. They can jump by several eV between coverages, with how well the hole heals. Of about 1,600 whose remaining atoms another calculation also reached, a fifth were over 10% lower with the rest in its lowest known form. RPBE's removal energies can be far below the others'. In one test each on Si, TiN and HfO₂, relaxing the slabs in RPBE at its own volume raised them by 1, 5 and 19% (up to 0.65 eV), which closed under a fifth of that difference. A second search, twice as hard and from another seed, ended over 0.05 eV a cell above or below the first in 3 of 78 plain overlayers, and in 33 of 76 rebuilt layers. Those 33 differed by a median 3% of the mean reaction energy (0.04 eV), and four by over 10%. On the same structures and one k-point, VASP differed from our DFT code by a mean 0.7% in both 173 reaction energies (0.01 eV) and 100 removal energies (0.03 eV). Lower structures can still have been missed. A rebuilt layer's shift of levels depends on the structure that its search ended in, which all the methods share. In 76 such layers a second search moved it by a mean 22% (0.24 eV) in r²SCAN+rVV10, and by up to 2 eV, with a change of sign. It moved 78 plain overlayers' shifts by a mean 4%, and seven of those by 0.05 to 0.5 eV.", "lowest_structure_in_r²SCAN+rVV10": "Back bonds broken in the cell: 28. Added atoms that lie beneath a neighbour: 4. Atoms other than H, N, O, S and halogens that lie over 1.2 Å from the starting places that they best match: 4 Au (up to 4.2 Å; 4 lifted by over 1.5 Å, and at most 3.4). New bonds among the surface's own atoms: 2 Au–Au.", "reaction_energies_eV (negative is downhill)": [{"reaction": "1/2 Cl₂(g) → Cl(surface)", "mean_from_the_starting_surface": {"r²SCAN+rVV10": -1.02, "RPBE": -0.48, "rev-vdW-DF2": -0.85}, "methods_on_its_sign": "they agree", "mean_from_12_to_16_in_the_cell": {"r²SCAN+rVV10": -0.55, "RPBE": -0.36, "rev-vdW-DF2": -0.5}}, {"reaction": "Cl(g) → Cl(surface)", "mean_from_the_starting_surface": {"r²SCAN+rVV10": -2.33, "RPBE": -1.77, "rev-vdW-DF2": -2.26}, "methods_on_its_sign": "they agree"}, {"reaction": "HCl(g) → Cl(surface) + 1/2 H₂(g)", "mean_from_the_starting_surface": {"r²SCAN+rVV10": -0.06, "RPBE": 0.43, "rev-vdW-DF2": 0.01}, "methods_on_its_sign": "they disagree"}], "taking_off_an_atom": {"about": "The energy to take one atom of the surface into the gas, alone or with ligands from within 5 Å. PET-MAD-S ranked up to 12 unlike atoms that have enough within that reach, mostly with only their own and the nearest others, and DFT relaxed what the easiest of those left behind. That had no further search, so each value is an upper bound on its reaction's energy in this cell. A lone atom was taken from a modified site. Bonds and moves are net changes, since a like atom can drop into the hole. Only these products were tried.", "from_the_starting_surface": [{"leaves_as": "Au(g)", "its_unpaired_electrons_in_r²SCAN+rVV10": 1, "energy_eV": {"r²SCAN+rVV10": 4.23, "RPBE": 2.85, "rev-vdW-DF2": 3.81}, "methods_on_the_sign": "they agree", "bonds_cut": {"Au–Au": 8}, "atoms_tried": 1, "largest_move_of_the_rest_Å": 0.12}]}, "the_modified_layer": {"about": "All in r²SCAN+rVV10, as means over each group. For the surface's own atoms, two numbers are the values before and after the modification. Bonds are judged by distance. A back bond joins two of the starting surface's atoms, other than H and terminal groups, and counts as broken once it's 25% longer or another atom has gone into it. ICOHP (more negative for a stronger covalent bond, and not a bond energy) and the bond order ICOBI come from our DFT code's own, still provisional projection, and compare only between bonds of the same elements. Bader's charges are left out where their basins are in doubt. Löwdin's depend on the projection, and show only trends.", "added_atoms": [{"atoms": "8 Cl, bonded to 1 Au", "height_over_those_Å": 0.62, "Bader_charge_e": -0.36, "Löwdin_charge_e": -0.38, "Cl–Au": {"length_Å": 2.289, "range_Å": [2.26, 2.32], "ICOHP_eV": -2.92, "ICOBI": 0.49}}, {"atoms": "4 Cl, bonded to 2 Au", "height_over_those_Å": 1.22, "Bader_charge_e": -0.34, "Löwdin_charge_e": -0.33, "Cl–Au": {"length_Å": 2.407, "range_Å": [2.27, 2.59], "ICOHP_eV": -2.11, "ICOBI": 0.34}}, {"atoms": "4 Cl, bonded to 2 Au, with at least one of those over 0.6 Å above it", "height_over_those_Å": 0.75, "Bader_charge_e": -0.33, "Löwdin_charge_e": -0.33, "Cl–Au": {"length_Å": 2.425, "range_Å": [2.34, 2.52], "ICOHP_eV": -1.93, "ICOBI": 0.3}}], "lowest_and_highest_added_atom_over_the_starting_top_Å": [0.62, 4.53], "mean_distance_to_the_nearest_like_added_atom_Å": {"Cl": 3.29}, "the_surface's_atoms": [{"atoms": "8 Au, bonded to 1 Cl of the added atoms", "rise_Å": -0.09, "Bader_charge_e": [-0.05, 0.17], "change_of_Löwdin_charge_e": 0.22, "back_bonds_an_atom": {"before": 8.0, "kept": 7.0, "broken": 1.0}, "kept_back_bonds": {"to": "Au", "length_Å": [2.89, 2.89], "ICOHP_eV": [-0.69, -0.72], "ICOBI": [0.112, 0.117]}}, {"atoms": "2 Au, bonded to 2 Cl of the added atoms", "rise_Å": 0.48, "Bader_charge_e": [-0.04, 0.37], "change_of_Löwdin_charge_e": 0.39, "back_bonds_an_atom": {"before": 8.0, "kept": 6.0, "broken": 2.0}, "kept_back_bonds": {"to": "Au", "length_Å": [2.888, 3.139], "ICOHP_eV": [-0.67, -0.34], "ICOBI": [0.107, 0.049]}}, {"atoms": "2 lifted Au, bonded to 2 Cl of the added atoms", "rise_Å": 2.27, "Bader_charge_e": [-0.05, 0.41], "change_of_Löwdin_charge_e": 0.41, "back_bonds_an_atom": {"before": 8.0, "kept": 2.0, "broken": 6.0, "new": {"Au": 1.0}}, "kept_back_bonds": {"to": "Au", "length_Å": [2.901, 3.235], "ICOHP_eV": [-0.83, -0.2], "ICOBI": [0.142, 0.04]}}, {"atoms": "2 lifted Au, bonded to 4 Cl of the added atoms", "rise_Å": 3.4, "Bader_charge_e": [-0.04, 0.84], "change_of_Löwdin_charge_e": 0.93, "back_bonds_an_atom": {"before": 8.0, "kept": 0.0, "broken": 8.0}}], "broken_back_bonds_in_the_cell": 28}, "levels_eV": {"work_function_before_and_after": {"r²SCAN+rVV10": [5.12, 6.85], "RPBE": [4.85, 6.56], "rev-vdW-DF2": [5.31, 6.84]}, "its_change": {"r²SCAN+rVV10": 1.73, "RPBE": 1.71, "rev-vdW-DF2": 1.53}}, "other_structures": {"others_that_r²SCAN+rVV10_relaxed_to_within_0.01_to_0.2_eV_a_cell": 1, "some_with_other_sites_or_bonds (which needn't be the next lowest)": [{"r²SCAN+rVV10_energy_above_this_one_eV_a_cell": 0.06, "added_atoms": "7 Cl bonded to 2 Au; 6 Cl bonded to 1 Au; 3 Cl bonded to 2 Au, with at least one of those over 0.6 Å above it. Broken bonds of the surface's own: 34. New ones: 2."}, {"r²SCAN+rVV10_energy_above_this_one_eV_a_cell": 6.11, "added_atoms": "8 Cl bonded to 1 Au; 8 Cl bonded to 2 Au. Broken bonds of the surface's own: 0."}]}, "structure": {"about": "Relaxed in r²SCAN+rVV10, in Cartesian Å, and without its 48 deepest atoms.", "cell": [[11.597, 0.0, 0.0], [0.0, 11.597, 0.0], [0.0, 0.0, 28.0]], "added": ["Cl 9.81 4.10 14.71", "Cl 4.09 4.02 14.65", "Cl 9.45 0.93 14.43", "Cl 3.64 0.87 14.39", "Cl 1.53 4.58 12.64", "Cl 7.30 4.60 12.63", "Cl 6.84 1.32 12.57", "Cl 1.02 1.31 12.56", "Cl 6.81 9.41 12.53", "Cl 1.01 9.42 12.53", "Cl 4.57 6.56 12.41", "Cl 10.38 6.56 12.41", "Cl 9.90 10.60 11.07", "Cl 4.11 10.59 11.06", "Cl 10.18 3.58 10.81", "Cl 4.39 3.57 10.80"], "others": ["Au 8.39 2.74 13.59", "Au 2.61 2.70 13.57", "Au 8.55 7.95 12.45", "Au 2.75 7.96 12.45", "Au 10.05 1.26 10.66", "Au 4.26 1.26 10.66", "Au 1.47 4.40 10.13", "Au 7.27 4.40 10.12", "Au 1.42 1.45 10.11", "Au 7.22 1.45 10.11", "Au 7.24 10.13 10.08", "Au 7.28 7.23 10.08", "Au 1.48 7.22 10.08", "Au 1.44 10.13 10.08", "Au 4.42 7.28 10.05", "Au 10.21 7.28 10.05", "Au 11.53 0.01 8.18", "Au 5.73 0.01 8.18", "Au 2.89 2.88 8.15", "Au 8.69 2.88 8.15", "Au 8.67 0.01 8.15", "Au 2.87 0.01 8.15", "Au 11.59 2.89 8.15", "Au 5.79 2.89 8.15", "Au 2.94 5.74 8.14", "Au 8.74 5.74 8.14", "Au 0.02 5.76 8.14", "Au 5.82 5.76 8.14", "Au 8.74 8.72 8.13", "Au 2.94 8.72 8.13", "Au 11.59 8.73 8.13", "Au 5.79 8.73 8.13"]}, "run_times": ["r²SCAN+rVV10 relaxation of the starting surface in our DFT code, with other functionals' single points (80 atoms): 1,830 s on 16 vCPUs (AMD EPYC).", "r²SCAN+rVV10 relaxations of a gas in our DFT code, with other functionals' single points, 8 runs (1 to 4 atoms): 29 to 2,242 s each on 8 vCPUs (AMD EPYC, AMD EPYC 9755).", "relaxations with the treatment undone, on the learned potential PET-MAD-S (1.6): 38 s on 32 vCPUs (AMD EPYC 9755).", "r²SCAN+rVV10 relaxations of the surfaces that products leave behind, in our DFT code, with other functionals' single points, 2 runs (79 to 93 atoms): 999 to 3,743 s each on 32 vCPUs (AMD EPYC).", "basin hopping on the learned potentials PET-MAD-XS and PET-MAD-S (1.6), 2 runs (96 atoms): 2,650 to 4,116 s each on 16 vCPUs (AMD EPYC).", "random changes to structures, with no calculation: 6 s on 4 vCPUs (AMD EPYC).", "relaxations with a learned potential, and not DFT, 6 runs (96 atoms): 3 to 23 s each on one shared H100.", "r²SCAN+rVV10 relaxations of a coverage's candidates in our DFT code, with other functionals' single points (96 atoms): 7,909 s on 32 vCPUs (AMD EPYC).", "a look for atoms to remove, on the learned potential PET-MAD-S (1.6): 93 s on 32 vCPUs (AMD EPYC 9755)."]}